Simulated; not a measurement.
{"series": "Ions by the loss of H from LaHX2, in the gas", "what_changes": "the ligand X", "about": "These values are gathered from the members' own records, and the series may have further members that aren't given here. A pair of members is compared in the methods that have both. The methods disagree on it if two put it in opposite orders, each by more than any stated margin, and it's otherwise too close to tell if one is within that margin. Signs are counted likewise. A percentage is null where the mean size is within the margin. Agreement between methods doesn't show that they're right.", "quantities": [{"quantity": "the threshold at 0 K of dissociative attachment, with the electron on what is lost, in eV", "methods_and_checks": ["A threshold is the least energy that an electron has to bring for the parts at rest, with no barrier or resonance calculated, and a negative one means that the step gives out energy. Single points in PySCF, in a triple-zeta basis with diffuse functions (quadruple zeta for CCSD(T)), on ωB97X-D3(BJ) structures, with a shared spin–orbit shift and, unless the value is vertical, zero-point energy. A member may never have been made. Each ion has the lowest form that any start reached. Other isomers weren't searched for, and may lie lower. Thresholds of attachment aren't checked against measurements."], "members": [{"member": "e⁻ + LaCp2H → LaCp2 + H⁻ (X = Cp)", "ωB97M-V": 2.26, "PBE0-D3(BJ)": 2.18, "r²SCAN-D4": 2.08, "B2GP-PLYP-D3(BJ)": 2.32}, {"member": "e⁻ + LaHEt2 → LaEt2 + H⁻ (X = Et)", "note": "LaHEt2 has 2 further La–C contacts at a bonding distance (2.90 Å) and 2 further La–H contacts at a bonding distance (2.46 Å). LaEt2 has 2 further La–C contacts at a bonding distance (2.89 Å) and 2 further La–H contacts at a bonding distance (2.51 Å).", "ωB97M-V": 2.35, "PBE0-D3(BJ)": 2.29, "r²SCAN-D4": 2.22, "B2GP-PLYP-D3(BJ)": 2.39, "CCSD(T)": 2.24}, {"member": "e⁻ + LaH(iPr)2 → La(iPr)2 + H⁻ (X = iPr, isopropyl)", "note": "LaH(iPr)2 has 2 further La–C contacts at a bonding distance (2.90 Å) and 4 further La–H contacts at a bonding distance (2.50, 2.70 Å). La(iPr)2 has 2 further La–C contacts at a bonding distance (2.90 Å) and 4 further La–H contacts at a bonding distance (2.56, 2.66 Å).", "ωB97M-V": 2.33, "PBE0-D3(BJ)": 2.28, "r²SCAN-D4": 2.19, "B2GP-PLYP-D3(BJ)": 2.37, "CCSD(T)": 2.21}, {"member": "e⁻ + LaH(tBu)2 → La(tBu)2 + H⁻ (X = tBu, tert-butyl)", "note": "LaH(tBu)2 has 2 further La–C contacts at a bonding distance (2.88, 2.90 Å) and 2 further La–H contacts at a bonding distance (2.54, 2.55 Å). La(tBu)2 has 2 further La–C contacts at a bonding distance (2.90 Å) and 4 further La–H contacts at a bonding distance (2.60, 2.67 Å).", "ωB97M-V": 2.27, "PBE0-D3(BJ)": 2.2, "r²SCAN-D4": 2.1, "B2GP-PLYP-D3(BJ)": 2.3}, {"member": "e⁻ + LaH(vinyl)2 → La(vinyl)2 + H⁻ (X = vinyl, vinyl)", "note": "LaH(vinyl)2 has 2 further La–C contacts at a bonding distance (2.77 Å) and 2 further La–H contacts at a bonding distance (2.44 Å). La(vinyl)2 has 2 further La–C contacts at a bonding distance (2.77, 2.84 Å) and 2 further La–H contacts at a bonding distance (2.46, 2.55 Å).", "ωB97M-V": 2.31, "PBE0-D3(BJ)": 2.26, "r²SCAN-D4": 2.17, "B2GP-PLYP-D3(BJ)": 2.35, "CCSD(T)": 2.22}, {"member": "e⁻ + LaHCl2 → LaCl2 + H⁻ (X = Cl)", "ωB97M-V": 2.24, "PBE0-D3(BJ)": 2.19, "r²SCAN-D4": 2.12, "B2GP-PLYP-D3(BJ)": 2.22, "CCSD(T)": 2.18}, {"member": "e⁻ + LaH(NHMe)2 → La(NHMe)2 + H⁻ (X = NHMe, methylamido)", "ωB97M-V": 2.25, "PBE0-D3(BJ)": 2.18, "r²SCAN-D4": 2.15, "B2GP-PLYP-D3(BJ)": 2.28, "CCSD(T)": 2.13}, {"member": "e⁻ + LaH(NMe2)2 → La(NMe2)2 + H⁻ (X = NMe2, dimethylamido)", "ωB97M-V": 2.25, "PBE0-D3(BJ)": 2.19, "r²SCAN-D4": 2.13, "B2GP-PLYP-D3(BJ)": 2.27, "CCSD(T)": 2.12}, {"member": "e⁻ + LaH(NEtMe)2 → La(NEtMe)2 + H⁻ (X = NEtMe, ethylmethylamido)", "note": "LaH(NEtMe)2 has 1 further La–H contact at a bonding distance (2.72 Å).", "ωB97M-V": 2.29, "PBE0-D3(BJ)": 2.23, "r²SCAN-D4": 2.17, "B2GP-PLYP-D3(BJ)": 2.32}, {"member": "e⁻ + LaH(OMe)2 → La(OMe)2 + H⁻ (X = OMe, methoxo)", "ωB97M-V": 2.13, "PBE0-D3(BJ)": 2.06, "r²SCAN-D4": 1.99, "B2GP-PLYP-D3(BJ)": 2.14, "CCSD(T)": 2.03}, {"member": "e⁻ + LaH(OEt)2 → La(OEt)2 + H⁻ (X = OEt, ethoxo)", "ωB97M-V": 2.13, "PBE0-D3(BJ)": 2.06, "r²SCAN-D4": 1.99, "B2GP-PLYP-D3(BJ)": 2.14, "CCSD(T)": 2.03}, {"member": "e⁻ + LaH(OiPr)2 → La(OiPr)2 + H⁻ (X = OiPr, isopropoxo)", "ωB97M-V": 2.12, "PBE0-D3(BJ)": 2.05, "r²SCAN-D4": 1.98, "B2GP-PLYP-D3(BJ)": 2.13}], "agreement": {"margin": 0.05, "all methods": {"on_each_member's_sign": {"agree": 12, "disagree": 0}, "on_each_pair's_order": {"agree": 34, "disagree": 0, "too_close_to_tell": 32}}, "PBE0-D3(BJ) against ωB97M-V": {"on_each_member's_sign": {"agree": 12, "disagree": 0}, "on_each_pair's_order": {"agree": 41, "disagree": 0, "too_close_to_tell": 25}, "mean_difference": -0.0633, "mean_absolute_difference_as_percent_of_the_mean_size": 2.8, "mean_absolute_difference_in_changes_between_members_as_percent_of_their_mean_size": 12.5}, "r²SCAN-D4 against ωB97M-V": {"on_each_member's_sign": {"agree": 12, "disagree": 0}, "on_each_pair's_order": {"agree": 36, "disagree": 0, "too_close_to_tell": 30}, "mean_difference": -0.137, "mean_absolute_difference_as_percent_of_the_mean_size": 6.1, "mean_absolute_difference_in_changes_between_members_as_percent_of_their_mean_size": 27.1}, "B2GP-PLYP-D3(BJ) against ωB97M-V": {"on_each_member's_sign": {"agree": 12, "disagree": 0}, "on_each_pair's_order": {"agree": 40, "disagree": 0, "too_close_to_tell": 26}, "mean_difference": 0.025, "mean_absolute_difference_as_percent_of_the_mean_size": 1.3, "mean_absolute_difference_in_changes_between_members_as_percent_of_their_mean_size": 26.1}, "CCSD(T) against ωB97M-V": {"on_each_member's_sign": {"agree": 8, "disagree": 0}, "on_each_pair's_order": {"agree": 19, "disagree": 0, "too_close_to_tell": 9}, "mean_difference": -0.104, "mean_absolute_difference_as_percent_of_the_mean_size": 4.6, "mean_absolute_difference_in_changes_between_members_as_percent_of_their_mean_size": 25.8}}}, {"quantity": "the threshold at 0 K of dissociative ionisation, in eV", "methods_and_checks": ["A threshold is the least energy that an electron has to bring for the parts at rest, with no barrier or resonance calculated, and a negative one means that the step gives out energy. Single points in PySCF, in a triple-zeta basis with diffuse functions (quadruple zeta for CCSD(T)), on ωB97X-D3(BJ) structures, with a shared spin–orbit shift and, unless the value is vertical, zero-point energy. A member may never have been made. Each ion has the lowest form that any start reached. Other isomers weren't searched for, and may lie lower. The check that follows covers only the members that are marked as within it. On 16 measured thresholds of dissociative ionisation (of halomethanes, three hydrides and three carbonyls), ωB97M-V is off by a mean of 0.25 eV (2.1%), which passes the limit of 3% that was set beforehand, as do its trends."], "members": [{"member": "e⁻ + LaCp2H → LaCp2⁺ + H + 2 e⁻ (X = Cp)", "ωB97M-V": 7.54, "PBE0-D3(BJ)": 7.38, "r²SCAN-D4": 7.48, "B2GP-PLYP-D3(BJ)": 7.42}, {"member": "e⁻ + LaHEt2 → LaEt2⁺ + H + 2 e⁻ (X = Et)", "note": "LaHEt2 has 2 further La–C contacts at a bonding distance (2.90 Å) and 2 further La–H contacts at a bonding distance (2.46 Å).", "ωB97M-V": 7.66, "PBE0-D3(BJ)": 7.5, "r²SCAN-D4": 7.54, "B2GP-PLYP-D3(BJ)": 7.54, "CCSD(T)": 7.63}, {"member": "e⁻ + LaH(iPr)2 → La(iPr)2⁺ + H + 2 e⁻ (X = iPr, isopropyl)", "note": "LaH(iPr)2 has 2 further La–C contacts at a bonding distance (2.90 Å) and 4 further La–H contacts at a bonding distance (2.50, 2.70 Å).", "ωB97M-V": 7.37, "PBE0-D3(BJ)": 7.2, "r²SCAN-D4": 7.24, "B2GP-PLYP-D3(BJ)": 7.23, "CCSD(T)": 7.33}, {"member": "e⁻ + LaH(tBu)2 → La(tBu)2⁺ + H + 2 e⁻ (X = tBu, tert-butyl)", "note": "LaH(tBu)2 has 2 further La–C contacts at a bonding distance (2.88, 2.90 Å) and 2 further La–H contacts at a bonding distance (2.54, 2.55 Å).", "ωB97M-V": 7.46, "PBE0-D3(BJ)": 7.3, "r²SCAN-D4": 7.34, "B2GP-PLYP-D3(BJ)": 7.31}, {"member": "e⁻ + LaH(vinyl)2 → La(vinyl)2⁺ + H + 2 e⁻ (X = vinyl, vinyl)", "note": "LaH(vinyl)2 has 2 further La–C contacts at a bonding distance (2.77 Å) and 2 further La–H contacts at a bonding distance (2.44 Å).", "ωB97M-V": 7.79, "PBE0-D3(BJ)": 7.64, "r²SCAN-D4": 7.67, "B2GP-PLYP-D3(BJ)": 7.66, "CCSD(T)": 7.77}, {"member": "e⁻ + LaHCl2 → LaCl2⁺ + H + 2 e⁻ (X = Cl)", "ωB97M-V": 8.86, "PBE0-D3(BJ)": 8.71, "r²SCAN-D4": 8.73, "B2GP-PLYP-D3(BJ)": 8.68, "CCSD(T)": 8.84}, {"member": "e⁻ + LaH(NHMe)2 → La(NHMe)2⁺ (rearranged) + H + 2 e⁻ (X = NHMe, methylamido)", "note": "La(NHMe)2⁺ has 1 new La–H contact at a bonding distance (2.69 Å). So this value isn't comparable with an intact ion's.", "ωB97M-V": 7.58, "PBE0-D3(BJ)": 7.43, "r²SCAN-D4": 7.44, "B2GP-PLYP-D3(BJ)": 7.46, "CCSD(T)": 7.54}, {"member": "e⁻ + LaH(NMe2)2 → La(NMe2)2⁺ + H + 2 e⁻ (X = NMe2, dimethylamido)", "ωB97M-V": 7.55, "PBE0-D3(BJ)": 7.4, "r²SCAN-D4": 7.41, "B2GP-PLYP-D3(BJ)": 7.39, "CCSD(T)": 7.48}, {"member": "e⁻ + LaH(NEtMe)2 → La(NEtMe)2⁺ (rearranged) + H + 2 e⁻ (X = NEtMe, ethylmethylamido)", "note": "LaH(NEtMe)2 has 1 further La–H contact at a bonding distance (2.72 Å). La(NEtMe)2⁺ has 2 new La–C contacts at a bonding distance (3.08 Å). So this value isn't comparable with an intact ion's.", "ωB97M-V": 7.41, "PBE0-D3(BJ)": 7.26, "r²SCAN-D4": 7.3, "B2GP-PLYP-D3(BJ)": 7.23}, {"member": "e⁻ + LaH(OMe)2 → La(OMe)2⁺ + H + 2 e⁻ (X = OMe, methoxo)", "ωB97M-V": 7.6, "PBE0-D3(BJ)": 7.46, "r²SCAN-D4": 7.45, "B2GP-PLYP-D3(BJ)": 7.45, "CCSD(T)": 7.54}, {"member": "e⁻ + LaH(OEt)2 → La(OEt)2⁺ + H + 2 e⁻ (X = OEt, ethoxo)", "ωB97M-V": 7.56, "PBE0-D3(BJ)": 7.4, "r²SCAN-D4": 7.41, "B2GP-PLYP-D3(BJ)": 7.4, "CCSD(T)": 7.5}, {"member": "e⁻ + LaH(OiPr)2 → La(OiPr)2⁺ + H + 2 e⁻ (X = OiPr, isopropoxo)", "ωB97M-V": 7.52, "PBE0-D3(BJ)": 7.36, "r²SCAN-D4": 7.36, "B2GP-PLYP-D3(BJ)": 7.36}], "agreement": {"margin": 0.05, "all methods": {"on_each_member's_sign": {"agree": 12, "disagree": 0}, "on_each_pair's_order": {"agree": 49, "disagree": 0, "too_close_to_tell": 17}}, "PBE0-D3(BJ) against ωB97M-V": {"on_each_member's_sign": {"agree": 12, "disagree": 0}, "on_each_pair's_order": {"agree": 51, "disagree": 0, "too_close_to_tell": 15}, "mean_difference": -0.155, "mean_absolute_difference_as_percent_of_the_mean_size": 2.0, "mean_absolute_difference_in_changes_between_members_as_percent_of_their_mean_size": 2.7}, "r²SCAN-D4 against ωB97M-V": {"on_each_member's_sign": {"agree": 12, "disagree": 0}, "on_each_pair's_order": {"agree": 50, "disagree": 0, "too_close_to_tell": 16}, "mean_difference": -0.127, "mean_absolute_difference_as_percent_of_the_mean_size": 1.7, "mean_absolute_difference_in_changes_between_members_as_percent_of_their_mean_size": 8.4}, "B2GP-PLYP-D3(BJ) against ωB97M-V": {"on_each_member's_sign": {"agree": 12, "disagree": 0}, "on_each_pair's_order": {"agree": 50, "disagree": 0, "too_close_to_tell": 16}, "mean_difference": -0.147, "mean_absolute_difference_as_percent_of_the_mean_size": 1.9, "mean_absolute_difference_in_changes_between_members_as_percent_of_their_mean_size": 7.8}, "CCSD(T) against ωB97M-V": {"on_each_member's_sign": {"agree": 8, "disagree": 0}, "on_each_pair's_order": {"agree": 22, "disagree": 0, "too_close_to_tell": 6}, "mean_difference": -0.0425, "mean_absolute_difference_as_percent_of_the_mean_size": 0.5, "mean_absolute_difference_in_changes_between_members_as_percent_of_their_mean_size": 5.4}}}, {"quantity": "the threshold at 0 K of dissociative attachment, with the electron on what remains, in eV", "methods_and_checks": ["A threshold is the least energy that an electron has to bring for the parts at rest, with no barrier or resonance calculated, and a negative one means that the step gives out energy. Single points in PySCF, in a triple-zeta basis with diffuse functions (quadruple zeta for CCSD(T)), on ωB97X-D3(BJ) structures, with a shared spin–orbit shift and, unless the value is vertical, zero-point energy. A member may never have been made. Each ion has the lowest form that any start reached. Other isomers weren't searched for, and may lie lower. Thresholds of attachment aren't checked against measurements."], "members": [{"member": "e⁻ + LaCp2H → LaCp2⁻ + H (X = Cp)", "note": "The triplet of LaCp2⁻ lies too close to its singlet to be sure of its spin. In ωB97M-V, LaCp2⁻ is a mixture of spins (⟨S²⟩ is 0.59, against 0.00 for a pure singlet), and no energy is corrected for that.", "ωB97M-V": 2.63, "PBE0-D3(BJ)": 2.29, "r²SCAN-D4": 2.25, "B2GP-PLYP-D3(BJ)": 2.38}, {"member": "e⁻ + LaHEt2 → LaEt2⁻ (rearranged) + H (X = Et)", "note": "LaHEt2 has 2 further La–C contacts at a bonding distance (2.90 Å) and 2 further La–H contacts at a bonding distance (2.46 Å). LaEt2⁻ has 1 stretched or broken La–H bond (3.63 Å). So this value isn't comparable with an intact ion's.", "ωB97M-V": 2.52, "PBE0-D3(BJ)": 2.37, "r²SCAN-D4": 2.37, "B2GP-PLYP-D3(BJ)": 2.3, "CCSD(T)": 2.17}, {"member": "e⁻ + LaH(iPr)2 → La(iPr)2⁻ + H (X = iPr, isopropyl)", "note": "LaH(iPr)2 has 2 further La–C contacts at a bonding distance (2.90 Å) and 4 further La–H contacts at a bonding distance (2.50, 2.70 Å). In the reference determinant of CCSD(T), La(iPr)2⁻ is a mixture of spins (⟨S²⟩ is 0.48, against 0.00 for a pure singlet), which makes CCSD(T) less sure.", "ωB97M-V": 2.59, "PBE0-D3(BJ)": 2.43, "r²SCAN-D4": 2.38, "B2GP-PLYP-D3(BJ)": 2.36, "CCSD(T)": 2.29}, {"member": "e⁻ + LaH(tBu)2 → La(tBu)2⁻ + H (X = tBu, tert-butyl)", "note": "LaH(tBu)2 has 2 further La–C contacts at a bonding distance (2.88, 2.90 Å) and 2 further La–H contacts at a bonding distance (2.54, 2.55 Å).", "ωB97M-V": 2.41, "PBE0-D3(BJ)": 2.24, "r²SCAN-D4": 2.3, "B2GP-PLYP-D3(BJ)": 2.18}, {"member": "e⁻ + LaH(vinyl)2 → La(vinyl)2⁻ + H (X = vinyl, vinyl)", "note": "LaH(vinyl)2 has 2 further La–C contacts at a bonding distance (2.77 Å) and 2 further La–H contacts at a bonding distance (2.44 Å). In the reference determinant of CCSD(T), La(vinyl)2⁻ is a mixture of spins (⟨S²⟩ is 0.48, against 0.00 for a pure singlet), which makes CCSD(T) less sure.", "ωB97M-V": 2.46, "PBE0-D3(BJ)": 2.33, "r²SCAN-D4": 2.26, "B2GP-PLYP-D3(BJ)": 2.24, "CCSD(T)": 2.18}, {"member": "e⁻ + LaHCl2 → LaCl2⁻ + H (X = Cl)", "ωB97M-V": 1.72, "PBE0-D3(BJ)": 1.65, "r²SCAN-D4": 1.6, "B2GP-PLYP-D3(BJ)": 1.46, "CCSD(T)": 1.45}, {"member": "e⁻ + LaH(NHMe)2 → La(NHMe)2⁻ + H (X = NHMe, methylamido)", "ωB97M-V": 2.38, "PBE0-D3(BJ)": 2.2, "r²SCAN-D4": 2.26, "B2GP-PLYP-D3(BJ)": 2.16, "CCSD(T)": 2.06}, {"member": "e⁻ + LaH(NMe2)2 → La(NMe2)2⁻ + H (X = NMe2, dimethylamido)", "ωB97M-V": 2.41, "PBE0-D3(BJ)": 2.26, "r²SCAN-D4": 2.37, "B2GP-PLYP-D3(BJ)": 2.21, "CCSD(T)": 2.1}, {"member": "e⁻ + LaH(NEtMe)2 → La(NEtMe)2⁻ + H (X = NEtMe, ethylmethylamido)", "note": "LaH(NEtMe)2 has 1 further La–H contact at a bonding distance (2.72 Å).", "ωB97M-V": 2.44, "PBE0-D3(BJ)": 2.3, "r²SCAN-D4": 2.39, "B2GP-PLYP-D3(BJ)": 2.26}, {"member": "e⁻ + LaH(OMe)2 → La(OMe)2⁻ + H (X = OMe, methoxo)", "ωB97M-V": 2.26, "PBE0-D3(BJ)": 2.08, "r²SCAN-D4": 2.22, "B2GP-PLYP-D3(BJ)": 2.03, "CCSD(T)": 1.96}, {"member": "e⁻ + LaH(OEt)2 → La(OEt)2⁻ + H (X = OEt, ethoxo)", "ωB97M-V": 2.26, "PBE0-D3(BJ)": 2.09, "r²SCAN-D4": 2.22, "B2GP-PLYP-D3(BJ)": 2.04, "CCSD(T)": 1.96}, {"member": "e⁻ + LaH(OiPr)2 → La(OiPr)2⁻ + H (X = OiPr, isopropoxo)", "ωB97M-V": 2.21, "PBE0-D3(BJ)": 2.06, "r²SCAN-D4": 2.18, "B2GP-PLYP-D3(BJ)": 2.0}], "agreement": {"margin": 0.05, "all methods": {"on_each_member's_sign": {"agree": 12, "disagree": 0}, "on_each_pair's_order": {"agree": 35, "disagree": 4, "too_close_to_tell": 27}}, "PBE0-D3(BJ) against ωB97M-V": {"on_each_member's_sign": {"agree": 12, "disagree": 0}, "on_each_pair's_order": {"agree": 48, "disagree": 1, "too_close_to_tell": 17}, "mean_difference": -0.166, "mean_absolute_difference_as_percent_of_the_mean_size": 7.0, "mean_absolute_difference_in_changes_between_members_as_percent_of_their_mean_size": 23.6}, "r²SCAN-D4 against ωB97M-V": {"on_each_member's_sign": {"agree": 12, "disagree": 0}, "on_each_pair's_order": {"agree": 36, "disagree": 3, "too_close_to_tell": 27}, "mean_difference": -0.124, "mean_absolute_difference_as_percent_of_the_mean_size": 5.3, "mean_absolute_difference_in_changes_between_members_as_percent_of_their_mean_size": 44.2}, "B2GP-PLYP-D3(BJ) against ωB97M-V": {"on_each_member's_sign": {"agree": 12, "disagree": 0}, "on_each_pair's_order": {"agree": 53, "disagree": 0, "too_close_to_tell": 13}, "mean_difference": -0.223, "mean_absolute_difference_as_percent_of_the_mean_size": 9.4, "mean_absolute_difference_in_changes_between_members_as_percent_of_their_mean_size": 9.4}, "CCSD(T) against ωB97M-V": {"on_each_member's_sign": {"agree": 8, "disagree": 0}, "on_each_pair's_order": {"agree": 24, "disagree": 0, "too_close_to_tell": 4}, "mean_difference": -0.304, "mean_absolute_difference_as_percent_of_the_mean_size": 13.1, "mean_absolute_difference_in_changes_between_members_as_percent_of_their_mean_size": 9.9}}}]}